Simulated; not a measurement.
{"material": "amorphous SiO₂/largely crystalline HfO₂ with an oxide layer of 75% Ta and 25% B", "family": "dipole layers between amorphous silica and largely crystalline hafnia", "design": {"dopant": "Ta", "codopant": "B", "share": 25}, "added_cations_1e14_per_cm2": {"B": 1.81, "Ta": 5.44}, "method": "Learned potentials made this structure. NEP89 quenched the two films, and PET-MAD relaxed them, and then, with every mass set to 25 u, melted the middle of the stack at 5000 K, held it at 3200 K for 4.5 ps, cooled it to 1400 K in 9 ps and then to 100 K, and relaxed it. r²SCAN at 500 eV (PAW, Γ point, dipole correction) then relaxed it for up to 12 steps, towards 0.12 eV/Å. Atoms tagged 0 stayed where the potentials put them, and those tagged 2 moved as one body. The undoped stacks' and crystalline oxides' values were calculated beforehand in the DFT code, with the same PAW files. A threshold shift is the vacuum step of a blank, which is the same stack with a layer of HfO₂, less this stack's.", "check_against_measurements": "This method missed its check: for six elements, differences between mean shifts were 0.32 V off, where 0.25 was allowed and predicting no change gives 0.44. That supports a large change's direction, and not its size. The other quantities are unchecked.", "limits": "There is no silicon channel, gate metal or fixed charge, and the layer was put at the interface by hand. The potentials have no explicit long-range electrostatics. PET-MAD's energies favour large dipoles more than r²SCAN's do, so it probably exaggerates differences between layers. The slab's free faces can set its gap. The melt's height is fixed by an assumed volume for each oxide, which the added thickness mostly repeats.", "note": "This is one small glass. Its step scatters from glass to glass by 0.6 to 1.2 V, depending on the layer, so only the mean of many is a prediction. A state's shares are as the DFT code divides it among the atoms, and another division would give other shares.", "zero_of_the_shifts": "The blank only adds HfO₂ to HfO₂, which should shift nothing, yet its vacuum step lies 0.26 ± 0.05 V from that of the stack with no layer, for an unknown cause. So the zero of these shifts is unsure by about that much, and those from the blank were mostly more negative than the measured ones. This layer's mean shift is negative from the blank and positive from the stack with no layer, so the calculation doesn't show which way it moves a threshold.", "threshold_shift_of_all_cells_V": {"mean": -0.189, "standard_error": 0.071, "cells": 127, "mean_from_the_stack_with_no_layer": 0.075}, "r2SCAN": {"vacuum_step_hafnia_less_silica_eV": -0.692, "slab_gap_eV": 3.87, "highest_filled_state_shares": {"Si": 0.0, "O": 0.95, "Hf": 0.05, "Ta": 0.0, "B": 0.0}, "lowest_empty_state_shares": {"Si": 0.01, "O": 0.34, "Hf": 0.05, "Ta": 0.58, "B": 0.02}, "threshold_shift_V": -0.549, "largest_force_left_eV_per_angstrom": 0.089, "dopants": {"B": {"effective_coordination_number": 2.99, "oxygen_bond_angstrom": 1.38, "share_of_its_oxygens_on_Si": 0.17, "share_of_its_oxygens_on_Hf": 0.17}, "Ta": {"effective_coordination_number": 5.05, "oxygen_bond_angstrom": 1.949, "share_of_its_oxygens_on_Si": 0.13, "share_of_its_oxygens_on_Hf": 0.67}}, "Si_O_Si_bridges": 45, "oxygens_on_one_Si": 6, "O_O_bonds": 0}, "structure_from_the_learned_potentials": {"cell_angstrom": [10.5, 10.5, 30.0], "elements": "Si Si O O O O Si Si O Si Si Si O O Si O O O O O Si Si Si O Si Si O O Si Si O Si O O O O O Si Si O O O O O O O O O O O Si O Si O O O Si O O O Si O O O O O O O O Si Si O O O O O Hf Hf Hf O O O Hf O O O O O Hf O Hf O Hf O O O O Hf O O Hf O Hf Hf Hf O O Hf Hf O Hf O O O O O Hf O O O O O Hf Hf Hf O Hf O Hf O O O O O O Hf O O O O O Hf O Hf O Ta B Ta Ta O O O O O O O Ta O O O O O Ta O O O B O O Ta", "tags": "11101110100010000010101010011111000100001110011001001010010111100110010111211111121212222121212112221222111211222212111221212112221111222222112111111111111111111111111111", "positions_angstrom": [[1.801, 9.685, 12.918], [8.178, 0.978, 9.441], [1.904, 5.697, 9.802], [2.651, 1.291, 7.479], [2.058, 0.242, 14.178], [0.123, 1.285, 16.16], [6.763, 0.313, 13.11], [8.625, 1.405, 6.37], [5.619, 6.737, 12.318], [2.862, 2.906, 7.41], [1.826, 6.92, 8.763], [10.411, 3.842, 6.32], [2.164, 8.211, 13.48], [6.499, 3.457, 7.643], [7.624, 4.631, 7.687], [4.256, 3.054, 6.488], [7.015, 5.874, 6.863], [8.949, 10.359, 5.947], [6.04, 9.504, 12.442], [7.37, 8.236, 5.822], [9.719, 0.46, 12.009], [3.783, 0.12, 7.517], [2.734, 4.391, 10.247], [3.461, 9.398, 6.486], [5.81, 8.152, 11.522], [7.291, 8.768, 9.028], [8.755, 1.414, 8.013], [7.947, 3.322, 13.981], [0.186, 3.377, 11.704], [8.098, 3.786, 10.343], [10.443, 1.887, 12.3], [4.621, 5.454, 12.562], [2.096, 7.242, 5.616], [6.136, 8.044, 8.138], [7.091, 1.838, 5.884], [0.964, 7.589, 15.759], [9.135, 4.276, 7.233], [0.604, 6.722, 6.104], [6.324, 7.329, 6.674], [3.176, 3.6, 8.868], [9.553, 3.508, 18.174], [0.237, 9.808, 12.492], [7.501, 2.307, 10.04], [7.843, 4.937, 9.251], [9.776, 2.42, 5.738], [7.106, 8.078, 10.501], [1.836, 8.279, 9.688], [1.421, 3.504, 6.903], [3.222, 7.095, 7.939], [9.708, 3.625, 10.442], [3.409, 7.758, 6.461], [8.639, 8.682, 8.069], [6.701, 3.338, 12.929], [4.869, 7.239, 5.952], [4.397, 8.264, 10.736], [10.0, 7.893, 5.839], [8.78, 8.806, 6.42], [2.643, 9.994, 11.542], [7.026, 10.352, 9.276], [7.324, 4.186, 11.686], [9.111, 4.473, 14.057], [5.416, 4.243, 13.344], [1.721, 3.538, 11.211], [5.224, 0.85, 7.292], [3.758, 9.966, 8.978], [10.196, 4.431, 12.839], [4.012, 4.847, 11.157], [0.204, 5.249, 5.483], [0.657, 6.54, 7.721], [3.136, 9.143, 10.229], [5.748, 2.313, 6.771], [9.347, 0.405, 10.422], [10.007, 4.26, 15.368], [1.467, 4.14, 18.986], [7.933, 2.501, 24.511], [8.902, 2.581, 20.4], [5.494, 7.557, 16.902], [5.259, 4.23, 20.315], [4.775, 7.543, 20.356], [3.717, 5.769, 20.144], [1.074, 0.925, 19.05], [2.683, 6.006, 24.505], [9.898, 7.667, 20.395], [10.374, 2.504, 24.454], [8.791, 7.998, 18.591], [7.935, 6.0, 24.506], [2.676, 9.505, 24.509], [10.328, 7.757, 22.497], [9.079, 7.753, 24.084], [1.04, 6.148, 20.733], [6.492, 9.501, 22.984], [0.975, 2.541, 20.872], [9.08, 0.75, 24.086], [0.344, 5.965, 17.711], [7.606, 4.248, 22.695], [3.604, 2.454, 20.849], [8.927, 9.396, 20.704], [3.826, 0.752, 24.084], [5.078, 0.751, 22.5], [7.608, 0.749, 22.698], [0.622, 4.132, 16.916], [5.079, 7.75, 22.497], [3.826, 7.754, 24.081], [3.829, 4.253, 24.086], [10.094, 0.653, 20.456], [6.313, 9.689, 20.738], [8.834, 7.009, 16.09], [1.243, 6.006, 22.978], [7.424, 9.471, 19.059], [6.124, 5.971, 20.899], [6.493, 6.0, 22.983], [7.607, 7.752, 22.696], [5.078, 4.251, 22.501], [10.33, 0.752, 22.498], [1.02, 9.565, 20.842], [10.375, 6.005, 24.451], [2.035, 6.258, 19.008], [8.358, 0.25, 12.85], [6.159, 2.43, 20.91], [2.356, 7.756, 22.69], [2.358, 0.755, 22.693], [4.999, 5.654, 17.195], [6.492, 2.498, 22.984], [4.157, 3.986, 16.766], [1.24, 9.506, 22.979], [6.778, 3.819, 18.899], [4.987, 0.794, 20.383], [10.371, 9.506, 24.454], [1.243, 2.504, 22.981], [2.681, 2.505, 24.51], [3.515, 0.838, 18.894], [3.809, 9.456, 20.562], [9.039, 5.86, 20.412], [3.847, 7.887, 15.781], [5.117, 9.501, 24.452], [9.08, 4.249, 24.082], [5.123, 2.501, 24.458], [5.125, 6.005, 24.457], [7.928, 9.501, 24.517], [2.357, 4.254, 22.695], [2.44, 5.233, 16.13], [10.124, 4.254, 20.291], [10.329, 4.25, 22.496], [2.306, 9.608, 19.201], [3.429, 5.844, 13.596], [7.98, 2.437, 18.643], [7.883, 6.643, 15.163], [5.926, 0.818, 16.433], [2.409, 2.405, 19.431], [6.625, 7.048, 15.37], [3.338, 7.809, 18.691], [0.796, 8.067, 18.813], [6.376, 9.503, 17.106], [3.98, 3.55, 18.668], [6.477, 0.313, 14.703], [5.642, 2.727, 16.312], [10.092, 7.943, 17.066], [2.272, 2.638, 16.807], [6.256, 1.798, 12.615], [8.732, 0.58, 18.979], [8.243, 1.395, 16.723], [6.065, 7.79, 18.875], [2.554, 6.959, 14.918], [1.924, 9.834, 17.088], [6.287, 1.044, 18.579], [9.522, 9.752, 16.632], [9.438, 0.657, 16.502], [8.299, 5.883, 14.1], [4.08, 0.619, 16.143], [2.083, 0.762, 16.018]]}, "structure_after_r2SCAN": {"cell_angstrom": [10.5, 10.5, 30.0], "elements": "Si Si O O O O Si Si O Si Si Si O O Si O O O O O Si Si Si O Si Si O O Si Si O Si O O O O O Si Si O O O O O O O O O O O Si O Si O O O Si O O O Si O O O O O O O O Si Si O O O O O Hf Hf Hf O O O Hf O O O O O Hf O Hf O Hf O O O O Hf O O Hf O Hf Hf Hf O O Hf Hf O Hf O O O O O Hf O O O O O Hf Hf Hf O Hf O Hf O O O O O O Hf O O O O O Hf O Hf O Ta B Ta Ta O O O O O O O Ta O O O O O Ta O O O B O O Ta", "tags": "11101110100010000010101010011111000100001110011001001010010111100110010111211111121212222121212112221222111211222212111221212112221111222222112111111111111111111111111111", "positions_angstrom": [[1.869, 9.66, 12.835], [8.196, 0.959, 9.436], [1.93, 5.701, 9.806], [2.651, 1.291, 7.479], [2.149, 0.236, 14.054], [0.271, 1.268, 16.035], [6.826, 0.264, 13.051], [8.625, 1.405, 6.37], [5.657, 6.696, 12.276], [2.862, 2.906, 7.41], [1.826, 6.92, 8.763], [10.411, 3.842, 6.32], [2.286, 8.186, 13.346], [6.499, 3.457, 7.643], [7.624, 4.631, 7.687], [4.256, 3.054, 6.488], [7.015, 5.874, 6.863], [8.949, 10.359, 5.947], [6.051, 9.474, 12.404], [7.37, 8.236, 5.822], [9.777, 0.4, 11.931], [3.783, 0.12, 7.517], [2.76, 4.389, 10.238], [3.461, 9.398, 6.486], [5.828, 8.119, 11.493], [7.291, 8.768, 9.028], [8.755, 1.414, 8.013], [8.018, 3.278, 13.953], [0.221, 3.328, 11.629], [8.137, 3.764, 10.317], [10.479, 1.836, 12.219], [4.687, 5.398, 12.505], [2.096, 7.242, 5.616], [6.136, 8.044, 8.138], [7.091, 1.838, 5.884], [1.098, 7.57, 15.619], [9.135, 4.276, 7.233], [0.604, 6.722, 6.104], [6.324, 7.329, 6.674], [3.176, 3.6, 8.868], [9.74, 3.482, 18.05], [0.299, 9.753, 12.419], [7.524, 2.288, 10.037], [7.843, 4.937, 9.251], [9.776, 2.42, 5.738], [7.137, 8.058, 10.487], [1.838, 8.278, 9.683], [1.421, 3.504, 6.903], [3.222, 7.095, 7.939], [9.748, 3.586, 10.361], [3.409, 7.758, 6.461], [8.639, 8.682, 8.069], [6.769, 3.29, 12.908], [4.869, 7.239, 5.952], [4.417, 8.223, 10.7], [10.0, 7.893, 5.839], [8.78, 8.806, 6.42], [2.701, 10.028, 11.478], [7.026, 10.352, 9.276], [7.391, 4.155, 11.675], [9.178, 4.436, 13.982], [5.473, 4.194, 13.308], [1.764, 3.508, 11.182], [5.224, 0.85, 7.292], [3.758, 9.966, 8.978], [10.236, 4.388, 12.747], [4.079, 4.802, 11.102], [0.204, 5.249, 5.483], [0.657, 6.54, 7.721], [3.161, 9.117, 10.208], [5.748, 2.313, 6.771], [9.399, 0.356, 10.346], [10.11, 4.253, 15.267], [1.672, 4.115, 18.796], [8.155, 2.455, 24.326], [9.12, 2.556, 20.258], [5.624, 7.554, 16.772], [5.453, 4.191, 20.126], [4.978, 7.485, 20.182], [3.917, 5.73, 19.92], [1.262, 0.897, 18.867], [2.905, 5.959, 24.319], [10.139, 7.603, 20.233], [10.597, 2.458, 24.269], [8.982, 7.904, 18.46], [8.157, 5.953, 24.321], [2.898, 9.458, 24.323], [10.55, 7.71, 22.312], [9.301, 7.707, 23.898], [1.276, 6.115, 20.528], [6.714, 9.454, 22.798], [1.199, 2.511, 20.687], [9.302, 0.704, 23.901], [0.446, 5.94, 17.582], [7.828, 4.201, 22.509], [3.821, 2.423, 20.663], [9.155, 9.332, 20.535], [4.049, 0.706, 23.899], [5.301, 0.705, 22.314], [7.83, 0.702, 22.512], [0.764, 4.11, 16.782], [5.301, 7.704, 22.312], [4.049, 7.708, 23.896], [4.051, 4.207, 23.9], [10.289, 0.609, 20.282], [6.531, 9.652, 20.561], [8.973, 7.072, 15.892], [1.465, 5.96, 22.792], [7.64, 9.389, 18.91], [6.314, 5.919, 20.716], [6.715, 5.954, 22.797], [7.829, 7.706, 22.51], [5.301, 4.205, 22.316], [10.552, 0.706, 22.313], [1.238, 9.526, 20.657], [10.598, 5.959, 24.266], [2.245, 6.225, 18.766], [8.406, 0.176, 12.741], [6.388, 2.382, 20.709], [2.579, 7.71, 22.504], [2.58, 0.709, 22.507], [5.167, 5.635, 17.008], [6.714, 2.452, 22.799], [4.332, 3.967, 16.592], [1.462, 9.459, 22.793], [6.96, 3.82, 18.706], [5.194, 0.751, 20.202], [10.593, 9.459, 24.268], [1.466, 2.458, 22.795], [2.904, 2.458, 24.324], [3.707, 0.797, 18.723], [4.023, 9.405, 20.369], [9.257, 5.815, 20.291], [3.996, 7.896, 15.611], [5.34, 9.454, 24.266], [9.302, 4.203, 23.896], [5.346, 2.454, 24.272], [5.347, 5.958, 24.272], [8.15, 9.455, 24.331], [2.58, 4.208, 22.509], [2.582, 5.281, 16.113], [10.343, 4.226, 20.122], [10.552, 4.204, 22.31], [2.512, 9.569, 19.025], [3.467, 5.749, 13.512], [8.155, 2.418, 18.524], [7.998, 6.667, 15.012], [6.031, 0.799, 16.345], [2.61, 2.375, 19.258], [6.749, 7.1, 15.22], [3.57, 7.782, 18.469], [1.015, 8.033, 18.628], [6.517, 9.479, 17.01], [4.181, 3.508, 18.479], [6.631, 0.244, 14.645], [5.792, 2.696, 16.126], [10.238, 7.917, 16.93], [2.442, 2.631, 16.627], [6.312, 1.757, 12.587], [8.861, 0.55, 18.877], [8.422, 1.41, 16.643], [6.28, 7.717, 18.721], [2.687, 6.954, 14.804], [2.068, 9.797, 16.921], [6.422, 1.058, 18.404], [9.658, 9.75, 16.562], [9.59, 0.652, 16.409], [8.375, 5.844, 13.987], [4.209, 0.585, 16.006], [2.208, 0.75, 15.884]]}, "run_times": ["melt and quench of 2 cells with the learned potential PET-MAD, 64 runs (170 atoms): 2,229 to 7,857 s each on 4 vCPUs (AMD EPYC, Intel Xeon).", "r²SCAN relaxation, 128 runs (170 atoms): 117 to 1,176 s each on 16 vCPUs (AMD EPYC, Intel Xeon).", "HSE06 single point, 4 runs (170 atoms): 427 to 1,407 s each on 16 vCPUs (AMD EPYC, Intel Xeon)."]}